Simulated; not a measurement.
{"formula": "NiPdSi2", "space_group": "P2_1/m", "property": "surface energy and work function", "of": {"face": "(0 0 1)", "termination": "Si, with Pd at 0.68 Å beneath it as cut"}, "method": {"name": "r²SCAN on a slab", "program": "dft", "known_error": "In our r²SCAN tests, work functions were 0.2 eV too low on average and up to 0.7 (37 faces of 16 crystals), and five elements' mean surface energies within 21% of measurement; compounds' are untested."}, "notes": ["The slab has no spin, so any moment that Ni would take up at the face is left out.", "The surface stress is rough: in our test on one face of a metal, it went from 0.8 to 1.9 N/m with the mesh and the thickness.", "The cut breaks 10.9 Ni–Si (2.43 Å), 10.9 Pd–Pd (2.86 Å), 10.9 Pd–Si (2.44 Å) and 10.9 Si–Si (2.59 Å) bonds per nm², for the two new faces together.", "The slab is bare and stoichiometric. A learned potential (PET-OMat) chose its cut and starting positions, from which r²SCAN relaxed it. A reconstruction may have been missed, and no other thickness was tried."], "caution": "The crystal's structure or ground state is in some doubt; see the notes after the results.", "structure": {"cell": {"a": 5.359, "b": 3.41, "c": 5.86, "beta": 90.45}, "sites": [["Ni", "2e", 0.0071, 0.25, 0.3098], ["Pd", "2e", 0.5031, 0.25, 0.1958], ["Si", "2e", 0.1587, 0.25, 0.9208], ["Si", "2e", 0.704, 0.25, 0.578]], "relaxed_in": "r²SCAN", "starting_structure": "an ordered model of a disordered alloy, made by putting other elements into a structure from the Materials Project or the Crystallography Open Database and relaxing it with the learned potential PET-OMat", "slab": {"atoms": 48, "thickness_A": 17.6, "surface_cell": {"a": 5.36, "b": 6.82, "gamma": 90.0}}}, "values": {"surface_energy_J_per_m2": 1.53, "work_function_eV": 4.59, "tensile_surface_stress_averaged_over_directions_N_per_m": 0.3, "outer_atoms_move_out_from_slab_middle_A": {"Si": -0.21}}, "ground_state": {"method": "r²SCAN", "program": "dft", "energy_above_hull_meV_per_atom": 38, "magnetic_order": "none"}, "notes_on_the_results": {"notes": ["Relaxing forms new Si–Si bonds of 2.41 Å in place of severed ones, and doubles the face's cell.", "The remaining notes are on the crystal's structure and ground state.", "Another structure of this formula, one from the Materials Project in space group Pmc2_1, lies 9 meV per atom below the crystal."]}, "run_times": {"this_property": ["The learned potential PET-OMat, first guess at the structure, which DFT may not use (8 atoms): 8 s on 4 vCPUs (Intel Xeon).", "The learned potential PET-OMat, screening and relaxations of candidate slabs, 3 runs (at most 112 atoms): from 52 s (1 face) to 3.6 min (14 faces) on 16 vCPUs, summing to 5.3 min.", "r²SCAN relaxation in a fixed cell, 4 runs (cell with vacuum): from 21 s (24 atoms, 55 k-points, 4 steps) to 2.3 min (48 atoms, 42 k-points, 6 steps) on 16 vCPUs (AMD EPYC), summing to 3.7 min.", "r²SCAN single point, 7 runs: from 14 s (8 atoms, 1,904 k-points) to 2.6 min (48 atoms, 88 k-points, cell with vacuum) on 16 vCPUs (AMD EPYC), summing to 5.4 min.", "Together these used 3.9 vCPU-hours.", "These runs were for 4 cuts of its faces together."]}}